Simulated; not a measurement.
{"formula": "ScHf3Se8", "space_group": "C2/m", "property": "one free layer's structure and bands, and the energy to peel it off the crystal", "method": {"name": "r²SCAN+rVV10", "program": "dft", "known_error": "In our tests its exfoliation energies lay within the wide scatter of measurements for three crystals and 35% under the one measurement for a fourth, and of gapless layers only graphene has been compared, whose work function it put 0.3 eV too low."}, "notes": ["The layer's values leave out spin–orbit coupling.", "The shortest contact between the crystal's layers is Se–Se.", "The layer was relaxed with about 14 Å of vacuum between its images, keeping its symmetry, and wasn't tested for distortions or unstable vibrations. Its cell is converged to about 0.3% by its stress, with any steps made between relaxations in fixed cells.", "The space group and the ground state are the bulk crystal's, as are the sizes of the errors in the later notes, though their warnings about the method hold for the layer too."], "caution": "Some of these results are doubtful; see the notes after them.", "structure": {"free_layer": {"layer_group_in_its_standard_setting": "p-3m1", "cell": {"a": 7.453, "b": 7.453, "gamma": 120.0}, "columns": ["element", "x", "y", "height_Å"], "atoms": [["Sc", 0.0, 0.0, 0.0], ["Hf", 0.0, 0.5, 0.0], ["Hf", 0.5, 0.0, 0.0], ["Hf", 0.5, 0.5, 0.0], ["Se", 0.6667, 0.3333, -1.591], ["Se", 0.1687, 0.3374, -1.579], ["Se", 0.1687, 0.8313, -1.579], ["Se", 0.6626, 0.8313, -1.579], ["Se", 0.3374, 0.1687, 1.579], ["Se", 0.8313, 0.1687, 1.579], ["Se", 0.8313, 0.6626, 1.579], ["Se", 0.3333, 0.6667, 1.591]], "relaxed_in": "r²SCAN+rVV10"}, "bulk_crystal": {"cell": {"a": 13.03, "b": 7.516, "c": 7.641, "beta": 125.36}, "sites": [["Sc", "2a", 0, 0, 0], ["Hf", "2b", 0, 0.5, 0], ["Hf", "4e", 0.25, 0.25, 0], ["Se", "4i", 0.2527, 0, 0.2482], ["Se", "4i", 0.2482, 0, 0.7489], ["Se", "8j", 0.0001, 0.2528, 0.7517]], "relaxed_in": "r²SCAN+rVV10", "starting_structure": "a calculated one from the Alexandria database"}}, "values": {"exfoliation_energy_meV_per_Å2": 18.2, "exfoliation_energy_meV_per_atom": 74, "exfoliation_energy_from_a_better_stacking_meV_per_Å2": 21.0, "layer_band_gap_eV": 0.0, "layer_states_at_fermi_level_per_eV_per_atom": 0.22, "layer_work_function_eV": 6.49, "layer_magnetic_order": "none", "layer_thickness_between_outermost_nuclei_Å": 3.18, "layer_strain_when_freed_percent": {"least": -0.9, "greatest": -0.8}, "layer_spacing_in_the_crystal_Å": 6.23, "shortest_contact_between_layers_Å": 3.78}, "ground_state": {"method": "r²SCAN+rVV10", "program": "dft", "energy_above_hull_meV_per_atom": 55, "magnetic_order": "none"}, "notes_on_the_results": {"notes": ["By an estimate from runs of rigid layers, the crystal would gain 2.8 meV/Å² by sliding its layers to another stacking.", "The remaining notes are on the crystal's structure and ground state.", "The ground state's Fermi level lies about 0.5 eV below a gap of about 0.8 eV, with 1 hole between them for every 12 atoms."]}, "run_times": {"this_property": ["r²SCAN+rVV10 single point, 12 runs (12 atoms): from 13 s (64 k-points, cell with vacuum) to 1.9 min (704 k-points) on 16 vCPUs, summing to 9.8 min.", "r²SCAN+rVV10 single point (12 atoms, 64 k-points, cell with vacuum): 15 s on 4 vCPUs (AMD EPYC).", "r²SCAN+rVV10 relaxation in a fixed cell, 3 runs (12 atoms, 64 k-points, cell with vacuum, 4 steps): 9 to 18 s each on 16 vCPUs, summing to 37 s.", "r²SCAN+rVV10 single point with band energies (12 atoms, 64 k-points, bands at 51 k-points, cell with vacuum): 14 s on 16 vCPUs (AMD EPYC).", "Together these used 2.9 vCPU-hours."]}}